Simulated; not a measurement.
{"formula": "Ag5SeF4", "space_group": "I4/m", "property": "magnetic ground state among collinear orders", "method": {"name": "r²SCAN", "program": "dft", "known_error": "On oxides and halides that come out as metals without a U in our tests, it told rightly whether a magnet has a net moment or is an antiferromagnet in 25 of 44, and gave moments to 32 of 38 that have no magnetic order. Its competing phases and elements may have used any of our builds. Put on one zero, their energies agreed within 0.13 meV per atom in nine of ten, but about one magnetic run in fifty ended in another state."}, "values": {"magnetic_order": "none", "kind_of_order_is_decided_in_this_method": true, "net_moment_μB_per_formula_unit": 0.0}, "structure": {"cell": {"a": 7.904, "c": 5.046}, "sites": [["Ag", "2a", 0, 0, 0], ["Ag", "8h", 0.1956, 0.3802, 0], ["Se", "2b", 0, 0, 0.5], ["F", "8h", 0.0849, 0.6784, 0]], "relaxed_in": "r²SCAN", "starting_structure": "a calculated one from the Alexandria database"}, "ground_state": {"method": "r²SCAN", "program": "dft", "energy_above_hull_meV_per_atom": 17}, "notes_on_the_results": {"notes": ["No lower state came from starting with parallel or opposed spins."]}}